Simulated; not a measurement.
{"formula": "LaZnIn5", "space_group": "P4/mmm", "property": "orbital make-up of the electronic states", "method": {"name": "r²SCAN, with Löwdin's projections of the states", "program": "our DFT code", "known_error": "In our tests on 61 crystals, our DFT code and VASP agreed within 0.05 eV on a centre and 1 point on a share nine times in ten, but another choice of orbitals often changes a share by 10 to 60% of itself, and typically moves a centre by 0.1 eV, or by 0.3 for an early metal's d and 0.7 for a metal's p."}, "notes": ["Our DFT code projects the states on free atoms' orbitals, made orthogonal by Löwdin's method, and our own script averages over energy, so counts and shares are approximate.", "A shell's centre is the mean energy of the middle 80% of its filled states, over all its element's atoms, and its marks are the means around their 10% and 90% points. Its count includes its share of the bonds, so a formally empty shell has one too.", "In our tests against measurement (in arXiv:1505.05245 and arXiv:2007.11150), r²SCAN put the d states of Zn and Cd 1.6 to 3.2 eV too high.", "Energies are from the Fermi level, and states are counted down to −12 eV, or −17 for La 5d, Zn 3d, In 5s and In 5p. A shell may have gaps between its marks, so its centre is a mean and needn't be a level. Weight in a distant band can pull a mark far out, and the centre too.", "Densities of states are of both spins, and are converged to about 5%, except beside narrow peaks and in dips. Those at the Fermi level are averaged over about 0.1 eV, so beside a steep edge they take in its tail.", "The rest of the states lies in shells that aren't named, such as most elements' outer s, or in no orbital, as between the atoms. Most metals' empty p shells aren't projected on, so their neighbours' counts and shares take in part of that weight.", "The d shell of La is wide enough to take in part of the neighbours' states, so its weight in the filled states and at the Fermi level can be too high.", "The f shell of La is empty in the free atom, so its count is mixed in from other states, and its weight in the filled states and at the Fermi level depends much on the projection.", "These states are calculated without spin–orbit coupling, which would split In 5p."], "values": {"filled_shells": {"La 5d": {"electrons_per_atom": 2.5, "centre_eV": -2.55, "lower_mark_eV": -6.1, "upper_mark_eV": -0.5}, "La 4f": {"electrons_per_atom": 0.2, "centre_eV": -1.16, "lower_mark_eV": -3.5, "upper_mark_eV": -0.2}, "Zn 3d": {"electrons_per_atom": 9.9, "centre_eV": -7.92, "lower_mark_eV": -8.0, "upper_mark_eV": -7.8}, "In 5s": {"electrons_per_atom": 1.2, "centre_eV": -5.31, "lower_mark_eV": -8.3, "upper_mark_eV": -1.6}, "In 5p": {"electrons_per_atom": 1.9, "centre_eV": -3.04, "lower_mark_eV": -7.2, "upper_mark_eV": -0.6}}, "states_at_the_fermi_level_per_eV_per_atom": 0.37, "mean_states_per_eV_per_atom_in_ranges_from_the_fermi_level": {"−1.5 to 0 eV": 0.41, "−0.3 to 0 eV": 0.35, "0 to 0.3 eV": 0.47, "0 to 1.5 eV": 0.55}, "shares_at_the_fermi_level_percent": {"In 5p": 54, "In 5s": 19, "La 5d": 16, "La 4f": 5, "Zn 3d": 1, "the rest": 6}, "states_at_the_fermi_level_per_eV_per_atom_of_its_element": {"La 5d": 0.41, "La 4f": 0.14, "Zn 3d": 0.013, "In 5s": 0.098, "In 5p": 0.28}}, "structure": {"cell": {"a": 4.865, "c": 7.593}, "sites": [["La", "1a", 0, 0, 0], ["Zn", "1b", 0, 0, 0.5], ["In", "1c", 0.5, 0.5, 0], ["In", "4i", 0, 0.5, 0.3011]], "relaxed_in": "r²SCAN", "starting_structure": "a calculated one from the Alexandria database"}, "ground_state": {"method": "r²SCAN", "program": "our DFT code", "energy_above_hull_meV_per_atom": 37, "magnetic_order": "none"}, "notes_on_the_results": {"notes": ["Within 1.5 eV of the Fermi level the density of states, per eV and atom and averaged over about 0.1 eV, is highest (0.92) at the upper end of that range. Within 1.5 eV of the Fermi level it is lowest (0.33) at −0.05 eV."]}, "run_times": {"this_property": ["Our DFT code, r²SCAN single point with density of states (7 atoms, 245 k-points, 1,764-point k-mesh for the density of states): 41 s on 4 vCPUs (AMD EPYC)."]}}